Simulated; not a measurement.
{"formula": "RbAg2CuBr4", "space_group": "Pmn2_1", "property": "electric field gradients and quadrupole couplings", "method": {"name": "r²SCAN+rVV10", "program": "dft", "known_error": "In our tests on 74 crystals, 83 quadrupole couplings of various elements lay typically 10% from the measured ones, and within 25% four times in five, though small ones can be far off."}, "notes": ["The gradients are for atoms at rest. Vzz is the tensor's principal value of largest size. A coupling is the size of eQVzz/h, for the isotope's tabulated quadrupole moment Q (Stone, IAEA, INDC(NDS)-0833, 2021). A site's number counts its element's sites in the structure's order.", "The remaining notes are on the crystal's structure and ground state.", "r²SCAN binds monovalent Cu in halides too weakly against divalent Cu and the metal, by 0.3 to 0.5 eV for each Cu atom in our tests against measurement. So it makes the real CuCl, CuBr and CuI unstable, and halides with less Cu too stable.", "r²SCAN+rVV10 puts Cu's and Ag's filled d levels too high, so such a compound's gap is typically 1 to 2 eV too narrow, and can close."], "caution": "The crystal's structure or ground state is in some doubt; see the notes after the results.", "structure": {"cell": {"a": 10.226, "b": 6.455, "c": 6.787}, "sites": [["Rb", "2a", 0, 0.1545, 0], ["Ag", "4b", 0.2488, 0.3884, 0.4563], ["Cu", "2a", 0, 0.8537, 0.5012], ["Br", "2a", 0, 0.2317, 0.4799], ["Br", "2a", 0, 0.6823, 0.8173], ["Br", "4b", 0.1996, 0.7721, 0.3215]], "relaxed_in": "r²SCAN+rVV10", "starting_structure": "a calculated one from the Alexandria database"}, "values": {"sites": {"Rb": {"Vzz_1e21_V_per_m2": -1.6, "asymmetry": 0.73, "isotope": "87Rb", "quadrupole_coupling_size_MHz": 5.17, "highest_NQR_line_MHz": 2.81}, "Ag": {"Vzz_1e21_V_per_m2": 9.29, "asymmetry": 0.16}, "Cu": {"Vzz_1e21_V_per_m2": -1.23, "asymmetry": 0.28, "Vzz_axis": "at 25° to its shortest bond (to Br)", "isotope": "63Cu", "quadrupole_coupling_size_MHz": 6.55, "highest_NQR_line_MHz": 3.32}, "Br1": {"Vzz_1e21_V_per_m2": -18.0, "asymmetry": 0.33, "isotope": "79Br", "quadrupole_coupling_size_MHz": 135, "highest_NQR_line_MHz": 68.5}, "Br2": {"Vzz_1e21_V_per_m2": -21.8, "asymmetry": 0.24, "isotope": "79Br", "quadrupole_coupling_size_MHz": 163, "highest_NQR_line_MHz": 82.2}, "Br3": {"Vzz_1e21_V_per_m2": -12.9, "asymmetry": 0.75, "isotope": "79Br", "quadrupole_coupling_size_MHz": 96.6, "highest_NQR_line_MHz": 52.6}}}, "ground_state": {"method": "r²SCAN+rVV10", "program": "dft", "energy_above_hull_meV_per_atom": 61, "magnetic_order": "none"}, "notes_on_the_results": {"notes": ["By Löwdin's projections, Cu's d orbitals hold 9.90 electrons, and dxy + dx²−y² − (dxz + dyz)/2 − dz² is +0.01, with z along the axis of Vzz. These counts move charge from anions to cations, so they compare only between sites with like neighbours, and to about 0.03 electron. A positive imbalance makes Vzz more positive, but uneven p orbitals, which aren't counted, often outweigh it.", "The remaining notes are on the crystal's structure and ground state.", "The crystal's relaxation moved far from the starting structure."]}, "run_times": {"this_property": ["r²SCAN+rVV10 single point with electric field gradients (16 atoms, 90 k-points): 11 s on 16 vCPUs (AMD EPYC).", "r²SCAN+rVV10 single point (16 atoms, 90 k-points): 13 s on 16 vCPUs (AMD EPYC).", "Together these used 6.4 vCPU-minutes."]}}